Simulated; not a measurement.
{"material": "CaSi2", "space_group": "I4_1/amd (141)", "method": "Plane-wave PAW DFT in our DFT code, on a perfect, fully ordered crystal, which may really be disordered, or stable only at another pressure or temperature. The main method, r²SCAN, relaxed it at 0 K within its space group, and searched its primitive cell for a lower electronic or magnetic state. Its Fermi surface is in r²SCAN, PBEsol, LAK (the meta-GGA of Lebeda, Aschebrock and Kümmel) and HSE06, all from that structure and any moments, with no further search. Spin–orbit coupling is left out unless it's named. The interpolated bands were cut into sheets at a row of energies, for a thermal mean at 295 K, and Chambers's formula was summed over the electrons' semiclassical orbits on them, without magnetic breakdown. Except in any section on phonons, the scattering isn't calculated. Every state is assumed to have either the same mean free path λ or the same relaxation time, whose size then cancels from the weak-field Hall coefficient.", "definitions": "The Hall tensor R is that of E = (R B) × J, and is negative for electrons. Its mean is a third of its trace. The Hall density is 1/|eR|, from that mean, and counts the carriers only for a single round pocket. ρλ is the resistivity times an equal path, and its mean is that of the mean conductivity. The Hall mobility is the size of the mean R over the mean resistivity, so in an anisotropic metal it mixes directions. It's left out where the anisotropy is extreme, or puts it above the mobility for every choice of axes. The ballistic conductance is per area of the named plane. x lies along a, y in the plane of a and b, and z at right angles to both.", "tests": "Our tests, as shares of a Hall tensor's largest component (or of 0.5e-10 m³/C, if that is more), for assumed scattering: in the main method, finer meshes and sheets moved about 4,000 metals' tensors at 0 K by a median 0.3%, about one in 100 by over 10%, and the worst by 56%. Our own sum over the triangles stands in for the orbits where the usual sheets failed, where ρλ differs over tenfold between directions, or where the tensors at 0 and 295 K lie very far apart. In PBEsol, VASP with BoltzTraP2 repeated 131 cells of up to 8 atoms within a median 2.5% for equal paths and 5% for equal times, though a tenth were over about 20% off, and the worst 73%. The finer settings moved the mean transverse magnetoresistance at 100 T nm by a median 0.3% of itself and up to 20%, where it's over 0.001%. HSE06's k-mesh is twice as coarse as the others', and neither it nor the phonons' meshes were tested.", "lab_check": "Our Hall coefficients missed their lab check, which was fixed beforehand for equal paths. In 15 nonmagnetic compounds at room temperature, two of them silicides and none an aluminide, the main method's differed from the measured ones by a median 59%, with one sign wrong, and 5 of 14 elements' signs were wrong too. For equal times the compounds' differed by 57%, with no sign wrong. With the phonons' own scattering they differed by 39%, with no sign wrong, in the 14 that gave a value. Most of the measurements are of films or were read off figures, and three doubtful ones were left out. Other studies of three of our worst misses, which we looked for only afterwards, differ from those used by up to tenfold and lie nearer to ours, so these figures may overstate our errors up to twofold.", "series": ["The Ca–Si system: Hall coefficients", "Crystals in I4_1/amd with 4 Si and 2 X in the primitive cell: Hall coefficients"], "doubts": ["Some of these results are doubtful; see the notes after them."], "with_the_phonons'_scattering": "Its phonons weren't calculated, so its stability is unchecked too.", "Hall_coefficient_at_295_K_for_assumed_scattering_1e-10_m3_C": {"r²SCAN": {"equal_mean_free_paths": {"field along a": 1.4, "field along c": 0.927, "mean": 1.24}, "equal_relaxation_times": {"field along a": 2.17, "field along c": 1.9, "mean": 2.08}}, "PBEsol": {"equal_mean_free_paths": {"field along a": 0.836, "field along c": 1.29, "mean": 0.986}, "equal_relaxation_times": {"field along a": 1.48, "field along c": 1.96, "mean": 1.64}}, "LAK": {"equal_mean_free_paths": {"field along a": 1.83, "field along c": 0.771, "mean": 1.48}, "equal_relaxation_times": {"field along a": 2.73, "field along c": 1.9, "mean": 2.45}}, "HSE06": {"equal_mean_free_paths": {"field along a": 1.35, "field along c": 1.23, "mean": 1.31}, "equal_relaxation_times": {"field along a": 2.27, "field along c": 2.12, "mean": 2.22}}}, "its_mean_for_equal_paths": {"sign": "All 4 methods with a value have it positive, though they share that assumption.", "range_across_methods_1e-10_m3_C": 0.494, "as_percent_of_their_mean_size": 39.0}, "from_that_mean": {"r²SCAN": {"sign": "as of holes", "Hall_density_1e22_per_cm3": 5.02, "Hall_density_per_atom": 1.03, "Hall_mobility_for_each_nm_of_path_cm2_V_s": 0.578}, "PBEsol": {"sign": "as of holes", "Hall_density_1e22_per_cm3": 6.33, "Hall_density_per_atom": 1.29, "Hall_mobility_for_each_nm_of_path_cm2_V_s": 0.467}, "LAK": {"sign": "as of holes", "Hall_density_1e22_per_cm3": 4.22, "Hall_density_per_atom": 0.863, "Hall_mobility_for_each_nm_of_path_cm2_V_s": 0.675}, "HSE06": {"sign": "as of holes", "Hall_density_1e22_per_cm3": 4.77, "Hall_density_per_atom": 0.975, "Hall_mobility_for_each_nm_of_path_cm2_V_s": 0.615}}, "by_band_in_r²SCAN_for_equal_paths": {"about": "The bands near the Fermi level, upwards in energy, but for those with next to no part. Two that a screw axis sticks together on a face of the zone count as one.", "bands": [{"percent_of_the_conductivity": 2.7, "part_of_the_mean_Hall_coefficient_1e-10_m3_C": 1.48}, {"percent_of_the_conductivity": 47.3, "part_of_the_mean_Hall_coefficient_1e-10_m3_C": 4.56}, {"percent_of_the_conductivity": 50.0, "part_of_the_mean_Hall_coefficient_1e-10_m3_C": -4.8}]}, "magnetoresistance": {"about": "The rise of the resistivity in a field, in % and to no finer than 0.001, for equal paths. It depends only on the field times the path. A mean is over fields and currents along x, y and z. These values have no lab check.", "transverse_mean": {"r²SCAN": {"100 T nm": 2.3, "1000 T nm": 47.0}, "PBEsol": {"100 T nm": 2.4, "1000 T nm": 52.0}, "LAK": {"100 T nm": 2.2, "1000 T nm": 45.0}, "HSE06": {"100 T nm": 2.4, "1000 T nm": 48.0}}, "longitudinal_mean": {"r²SCAN": {"100 T nm": 0.89, "1000 T nm": 17.0}, "PBEsol": {"100 T nm": 0.91, "1000 T nm": 17.0}, "LAK": {"100 T nm": 0.89, "1000 T nm": 17.0}, "HSE06": {"100 T nm": 0.97, "1000 T nm": 17.0}}, "in_r²SCAN_at_100_T_nm": {"field along x": {"current along x": 0.85, "current along y": 2.5, "current along z": 1.5}, "field along y": {"current along x": 2.5, "current along y": 0.85, "current along z": 1.5}, "field along z": {"current along x": 2.9, "current along y": 2.9, "current along z": 0.96}}}, "Fermi_surface": {"r²SCAN": {"rho_lambda_1e-16_ohm_m2": {"along a": 18.5, "along c": 32.0, "mean": 21.5}, "mean_speed_1e5_m_s": 7.59, "ballistic_conductance_1e15_S_m2": {"(001)": 0.255, "(100)": 0.358, "(110)": 0.395, "(101)": 0.352, "(111)": 0.392}}, "PBEsol": {"rho_lambda_1e-16_ohm_m2": {"along a": 18.3, "along c": 30.3, "mean": 21.1}, "mean_speed_1e5_m_s": 7.19, "ballistic_conductance_1e15_S_m2": {"(001)": 0.267, "(100)": 0.365, "(110)": 0.399, "(101)": 0.359, "(111)": 0.397}}, "LAK": {"rho_lambda_1e-16_ohm_m2": {"along a": 18.6, "along c": 33.7, "mean": 21.9}, "mean_speed_1e5_m_s": 7.67, "ballistic_conductance_1e15_S_m2": {"(001)": 0.243, "(100)": 0.353, "(110)": 0.392, "(101)": 0.346, "(111)": 0.388}}, "HSE06": {"rho_lambda_1e-16_ohm_m2": {"along a": 17.9, "along c": 34.3, "mean": 21.3}, "mean_speed_1e5_m_s": 8.45, "ballistic_conductance_1e15_S_m2": {"(001)": 0.244, "(100)": 0.366, "(110)": 0.405, "(101)": 0.358, "(111)": 0.401}}}, "at_0_K": {"Hall_coefficient_1e-10_m3_C": {"r²SCAN": {"equal_mean_free_paths": {"field along a": 1.29, "field along c": 0.833, "mean": 1.14}, "equal_relaxation_times": {"field along a": 2.15, "field along c": 1.88, "mean": 2.06}}}, "largest_change_of_a_component_with_finer_meshes_and_sheets_in_r²SCAN": {"equal_mean_free_paths": {"1e-10_m3_C": 0.002, "percent_of_the_largest_component": 0.1}, "equal_relaxation_times": {"1e-10_m3_C": 0.009, "percent_of_the_largest_component": 0.4}}}, "copper_calculated_likewise": {"Hall_coefficient_at_295_K_1e-10_m3_C": {"with_the_phonons'_scattering": {"r²SCAN": -0.399, "PBEsol": -0.389, "RPBE": -0.477}, "equal_mean_free_paths": {"r²SCAN": -0.357, "PBEsol": -0.358, "LAK": -0.35, "HSE06": -0.375}, "equal_relaxation_times": {"r²SCAN": -0.452, "PBEsol": -0.453, "LAK": -0.444, "HSE06": -0.472}}, "transverse_magnetoresistance_at_100_T_nm_percent": {"r²SCAN": 0.027, "PBEsol": 0.027, "LAK": 0.027, "HSE06": 0.028}}, "structure_in_r²SCAN": {"conventional_cell": {"lengths_A": [4.2646, 4.2646, 13.5], "angles_deg": [90.0, 90.0, 90.0]}, "primitive_vectors_A": [[-2.1323, 2.1323, 6.75], [2.1323, -2.1323, 6.75], [2.1323, 2.1323, -6.75]], "fractional_sites": [["Ca", 0.75, 0.25, 0.5], ["Ca", 0.0, 0.0, 0.0], ["Si", 0.4151, 0.4151, 0.0], ["Si", 0.1651, 0.6651, 0.5], ["Si", 0.3349, 0.8349, 0.5], ["Si", 0.5849, 0.5849, 0.0]]}, "notes_on_the_results": {"doubts": ["In r²SCAN its bands' parts of the mean Hall coefficient for equal paths nearly cancel, so unequal scattering could change even its sign."]}, "run_times": ["r²SCAN relaxation of the crystal, with a search for lower electronic states, in our DFT code (6 atoms): 380 s on 32 vCPUs (AMD EPYC 9755).", "r²SCAN Fermi sheets at 295 K, with their orbits in a magnetic field, in our DFT code (6 atoms): 156 s on 16 vCPUs (AMD EPYC).", "r²SCAN Fermi sheets at 0 K, with their orbits in a magnetic field, in our DFT code, 2 runs (6 atoms): 52 to 54 s each on 16 vCPUs (AMD EPYC, Intel Xeon).", "PBEsol Fermi sheets at 295 K, with their orbits in a magnetic field, in our DFT code (6 atoms): 88 s on 16 vCPUs (AMD EPYC).", "LAK Fermi sheets at 295 K, with their orbits in a magnetic field, in our DFT code (6 atoms): 95 s on 16 vCPUs (AMD EPYC).", "HSE06 Fermi sheets at 295 K, with their orbits in a magnetic field, in our DFT code (6 atoms): 287 s on 16 vCPUs (Intel Xeon)."]}